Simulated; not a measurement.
{"formula": "SnO2", "space_group": "P4_2/mnm", "property": "relaxed structure and ground state", "method": {"name": "r²SCAN+D3", "program": "dft", "in_general": "The crystal is relaxed with density functional theory in a plane-wave PAW code, using r²SCAN+D3, with spin. That is r²SCAN, a meta-GGA functional, with the D3(BJ) correction for dispersion forces. DFT starts from a learned potential's guess (PET-MAD or PET-OMat) where that lies near the starting structure, and from the starting structure too where the guess goes far. A few collinear magnetic orders are tried wherever a moment survives, and the relaxation keeps the starting symmetry unless such an order lowers it. All this is at 0 K, for perfectly ordered crystals, without zero-point energy, spin–orbit coupling or a Hubbard U. D3 adds an attraction between pairs of atoms, whose strength goes by their elements and their numbers of neighbours. It is used with Becke–Johnson damping and without its three-body term. D4 has one, but its pair terms differ too, since they depend on charges and have other fitted numbers. In the binding between layers, chains or molecules, that difference outweighed the triples in about half of 38 crystals that we compared. For some elements the pairs' strength can change abruptly with the number of neighbours, which put steps of up to 75 meV per atom in the energies of their measured crystals as we scaled the cells. Such steps turned up with Cr, Mn, Fe, Co, Ni, Ge, Mo, Tc, Ru, Pd, In, Sn, W, Re, Tl and Pb, though seldom with some of them."}, "notes": ["The dispersion term of r²SCAN+D3 can change abruptly with an atom's number of neighbours. As we scaled measured crystals' cells, this put steps of up to 6 meV per atom in the energies of some with Sn. We didn't check this crystal or its elements' references for such a step. One could make its cell and energy wrong."], "structure": {"cell": {"a": 4.747, "c": 3.196}, "sites": [["Sn", "2a", 0, 0, 0], ["O", "4f", 0.3058, 0.3058, 0]], "relaxed_in": "r²SCAN+D3", "starting_structure": "a measured one from the Crystallography Open Database", "before_relaxation": {"space_group": "P4_2/mnm", "cell": {"a": 4.737, "c": 3.186}, "sites": [["Sn", "2a", 0, 0, 0], ["O", "4f", 0.3056, 0.3056, 0]]}}, "values": {"volume_Å3_per_atom": 12.0, "density_g_per_cm3": 6.95, "formation_energy_eV_per_atom": -1.925, "band_gap_eV": 1.84, "least_direct_gap_eV": 1.84, "magnetic_order": "none"}, "measured": ["Measured at an unlisted temperature: a = 4.737 Å and c = 3.186 Å (Bolzan et al., Acta Crystallographica B, 1997; COD 2101853). The relaxed volume is 0.7% larger. In the measured cell, the relaxed fractional coordinates put every atom within 0.01 Å of its measured place."], "notes_on_the_results": {"notes": ["Relaxed SnO₂: space group P4_2/mnm, 6 atoms in the primitive cell, 12.00 Å³ per atom, 6.95 g/cm³", "Neighbours: Sn has 6 O (2 at 2.05 and 4 at 2.06 Å) [SnO₆ octahedron, angles 78 to 102°]. O has 3 Sn (1 at 2.05 and 2 at 2.06 Å). The shortest Sn–Sn distance is 3.20 Å.", "Formation energy: −1.925 eV per atom, from grey Sn (space group Fd-3m) and O₂ molecules.", "Magnetism: no moments survive from a start with parallel spins.", "Band gap (r²SCAN+D3): 1.84 eV, direct, at Γ."]}, "run_times": {"this_calculation": ["r²SCAN+D3 single point, 2 runs (6 atoms): 4 s (504 k-points) and 6 s (175 k-points, spin-polarised) on 4 vCPUs (Intel Xeon).", "r²SCAN+D3 relaxation (6 atoms, 175 k-points, 6 steps): 7 s on 4 vCPUs (Intel Xeon).", "r²SCAN+D3 single point with band energies, 2 runs (6 atoms, 175 k-points): 2 s (bands at 3 k-points) and 5 s (bands at 93 k-points) on 4 vCPUs (Intel Xeon).", "s-dftd3, D3 dispersion energies at several volumes (6 atoms): 1 s on 4 vCPUs (AMD EPYC).", "Together these used 1.7 vCPU-minutes."]}}